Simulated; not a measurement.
{"formula": "LiUBr2Cl4", "space_group": "C2", "property": "band gap", "method": {"name": "HSE06, without phonons or spin–orbit coupling", "program": "dft", "known_error": "We have no test on such magnets, and in our tests on four magnetic dioxides of actinides HSE06 missed the measured gap by 0.3 eV on average."}, "notes": ["Whether the gap is direct is judged in the zone of the magnetic cell, which is twice as large as the crystal's primitive cell and folds its bands.", "Spin–orbit coupling, which is left out, splits a partly filled f shell, and may change this gap markedly.", "The remaining notes are on the crystal's structure and ground state.", "A partly filled 5f shell has several states in r²SCAN, and a calculation can end in one that is up to 0.1 eV per atom above the lowest, with another gap and another ranking of the magnetic orders.", "The ground state's moments on uranium are the spins alone, without the orbital moments that spin–orbit coupling brings. The real moments on uranium, and their order, may be quite different, or they may vanish.", "r²SCAN puts the filled 5f levels of uranium too high and the empty ones too low, so the real gap may be much wider than r²SCAN's, as it was by 1.5 to 2 eV in our tests of three dioxides.", "r²SCAN+rVV10 can choose the wrong magnetic order, or give one to a crystal that really has none."], "caution": "The crystal's structure or ground state is in some doubt; see the notes after the results.", "structure": {"cell": {"a": 6.539, "b": 11.123, "c": 6.533, "beta": 111.3}, "sites": [["Li", "2a", 0, 0, 0], ["U", "2b", 0, 0.1687, 0.5], ["Br", "4c", 0.2499, 0.9951, 0.7589], ["Cl", "4c", 0.2475, 0.3246, 0.7474], ["Cl", "4c", 0.2321, 0.1579, 0.2627]], "relaxed_in": "r²SCAN+rVV10", "starting_structure": "a calculated one, made by putting other elements into a structure from the Materials Project or the Crystallography Open Database and relaxing it with the learned potential PET-OMat"}, "values": {"band_gap_eV": 2.94, "gap_type": "direct", "least_direct_gap_eV": 2.94, "band_gap_with_spin_orbit_eV": null}, "ground_state": {"method": "r²SCAN+rVV10", "program": "dft", "energy_above_hull_meV_per_atom": 12, "band_gap_eV": 1.68, "band_gap_with_spin_orbit_eV": 1.39, "magnetic_order": "antiferromagnetic"}, "notes_on_the_results": {"notes": ["HSE06 with spin–orbit coupling isn't set up here for magnets. The change that the coupling makes in r²SCAN+rVV10 would leave a gap of 2.66 eV, but what it does to this partly filled shell there needn't hold in HSE06.", "The remaining notes are on the crystal's structure and ground state.", "The crystal's relaxation moved far from the starting structure.", "The crystal's strongest bonds, judged by their lengths, formed chains before its relaxation, and now form a three-dimensional network."]}, "run_times": {"this_property": ["HSE06 single point with band energies (16 atoms, 24 k-points, bands at 3 k-points, spin-polarised): 13 min on 16 vCPUs (Intel Xeon).", "HSE06 single point with band energies (16 atoms, 24 k-points, bands at 3 k-points, spin-polarised): 4.1 min on 32 vCPUs (Intel Xeon).", "PBEsol+U single point, 2 runs (16 atoms, 9 k-points, spin-polarised): 15 to 19 s each on 4 vCPUs (Intel Xeon).", "PBEsol+U search for the lowest filling of the orbitals (16 atoms, 9 k-points, spin-polarised, light settings): 60 s on 4 vCPUs (Intel Xeon).", "Together these used 5.7 vCPU-hours."]}}